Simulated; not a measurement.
{"formula": "Ga2SnF8", "space_group": "P-3m1", "property": "band gap", "method": {"name": "HSE06, without phonons or spin–orbit coupling, but for the values that name the coupling", "program": "dft", "known_error": "In our tests on 31 oxides and halides of Zn, Cd, Ga, In, Ge, Sn or Sb, HSE06's gap was nearly always narrower than the measured one, by 0.55 eV on average."}, "notes": ["The change that spin–orbit coupling makes to the gap is from HSE06 made self-consistent with it."], "values": {"band_gap_eV": 3.88, "gap_type": "indirect", "valence_top_at": "H", "conduction_bottom_at": "A", "least_direct_gap_eV": 4.07, "least_direct_gap_at": "A", "band_gap_with_spin_orbit_eV": 3.86, "least_direct_gap_with_spin_orbit_eV": 4.05}, "structure": {"cell": {"a": 6.868, "c": 3.85}, "sites": [["Ga", "2d", "1/3", "2/3", 0.2596], ["Sn", "1a", 0, 0, 0], ["F", "2d", "1/3", "2/3", 0.7593], ["F", "6i", 0.1821, 0.8179, 0.2604]], "relaxed_in": "r²SCAN", "starting_structure": "a calculated one from the Alexandria database"}, "ground_state": {"method": "r²SCAN", "program": "dft", "energy_above_hull_meV_per_atom": 131, "band_gap_eV": 3.09, "band_gap_with_spin_orbit_eV": 3.06, "magnetic_order": "none"}, "run_times": {"this_property": ["HSE06 single point with band energies (11 atoms, 36 k-points, bands at 1 k-point): 9 s on 16 vCPUs (AMD EPYC).", "HSE06 single point (11 atoms, 36 k-points): 8 s on 16 vCPUs (AMD EPYC).", "HSE06+SOC single point (11 atoms, 36 k-points): 35 s on 16 vCPUs (AMD EPYC).", "Together these used 14 vCPU-minutes."]}}